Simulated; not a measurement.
{"formula": "Ac2MnCrO6", "space_group": "Cmmm", "property": "electric field gradients and quadrupole couplings", "method": {"name": "r²SCAN+U (U = 1.7 eV on Mn and 1 eV on Cr)", "program": "dft", "known_error": "In our tests on 74 crystals, none a known magnet or with a U, 83 quadrupole couplings lay typically 10% from the measured ones, but small ones can be far off, and in four salts with nearly degenerate d orbitals Fe's Mössbauer splittings were mostly 1.6 to 3 times too large."}, "notes": ["The gradients are for atoms at rest. Vzz is the tensor's principal value of largest size. A coupling is the size of eQVzz/h, for the isotope's tabulated quadrupole moment Q (Stone, IAEA, INDC(NDS)-0833, 2021). A site's number counts its element's sites in the structure's order.", "We haven't compared a gradient at Ac with measurement, so the known error doesn't cover it.", "The gradients are those of the magnetic state, whose order, uneven filling of the orbitals or slight distortion can give a site a gradient or an asymmetry that the structure's symmetry forbids. Where it makes a site's atoms differ, the largest is given. An NQR line leaves out the hyperfine field of that order, which would split it.", "The values leave out spin–orbit coupling.", "The remaining notes are on the crystal's structure and ground state.", "r²SCAN+U can choose the wrong magnetic order, or give one to a crystal that really has none.", "With a U, an order of the d orbitals can distort a crystal far more than it really does."], "caution": "Some of these results are doubtful; see the notes after them.", "structure": {"cell": {"a": 7.743, "b": 8.127, "c": 3.946}, "sites": [["Mn", "2a", 0, 0, 0], ["Cr", "2b", 0.5, 0, 0], ["Ac", "4f", 0.25, 0.25, 0.5], ["O", "2c", 0.5, 0, 0.5], ["O", "2d", 0, 0, 0.5], ["O", "4g", 0.245, 0, 0], ["O", "4i", 0, 0.2578, 0]], "relaxed_in": "r²SCAN+U (U = 1.7 eV on Mn and 1 eV on Cr)", "starting_structure": "a calculated one from the Alexandria database"}, "values": {"sites": {"Mn": {"Vzz_1e21_V_per_m2": -4.52, "asymmetry": 0.69, "Vzz_axis": "along b (towards a neighbouring O)", "isotope": "55Mn", "quadrupole_coupling_size_MHz": 36.1, "highest_NQR_line_MHz": 10.0}, "Cr": {"Vzz_1e21_V_per_m2": -2.25, "asymmetry": 0.76, "isotope": "53Cr", "quadrupole_coupling_size_MHz": 8.17, "highest_NQR_line_MHz": 4.45}, "Ac": {"Vzz_1e21_V_per_m2": 2.38, "asymmetry": 0.31}, "O1": {"Vzz_1e21_V_per_m2": 4.51, "asymmetry": 0.06, "isotope": "17O", "quadrupole_coupling_size_MHz": 2.79, "highest_NQR_line_MHz": 0.836}, "O2": {"Vzz_1e21_V_per_m2": 6.25, "asymmetry": 0.34, "isotope": "17O", "quadrupole_coupling_size_MHz": 3.87, "highest_NQR_line_MHz": 1.14}, "O3": {"Vzz_1e21_V_per_m2": 5.75, "asymmetry": 0.14, "isotope": "17O", "quadrupole_coupling_size_MHz": 3.56, "highest_NQR_line_MHz": 1.06}, "O4": {"Vzz_1e21_V_per_m2": 3.6, "asymmetry": 0.13, "isotope": "17O", "quadrupole_coupling_size_MHz": 2.23, "highest_NQR_line_MHz": 0.666}}}, "ground_state": {"method": "r²SCAN+U", "program": "dft", "energy_above_hull_meV_per_atom": 32, "magnetic_order": "antiferromagnetic", "kind_of_order_is_decided_in_this_method": false}, "notes_on_the_results": {"notes": ["By Löwdin's projections, Mn's d orbitals hold 5.06 electrons, and dxy + dx²−y² − (dxz + dyz)/2 − dz² is −0.34, with z along the axis of Vzz. These counts move charge from anions to cations, so they compare only between sites with like neighbours, and to about 0.03 electron. A positive imbalance makes Vzz more positive, but uneven p orbitals, which aren't counted, often outweigh it.", "At Cr, Ac, O1, O2, O3 and O4, a coarser mesh of k-points may change the gradient by up to a quarter, or by 0.04 × 10²¹ V/m² where it is small.", "The remaining notes are on the crystal's structure and ground state.", "The crystal's relaxation began in space group P4/mmm with 10 atoms in the primitive cell, and didn't keep that symmetry.", "The magnetic order is undecided, since the lowest states are too close to rank with confidence.", "Against the structure on which the magnetic orders were first compared, the lowest one's relaxation strains the crystal by up to 2.4% and shifts atoms by up to 0.06 Å.", "The magnetic order is in doubt, since the runs that ranked the orders may have filled the orbitals differently.", "The electrons with a U may settle in several states, and this is the lowest that a search found in this cell.", "The crystal comes out as a metal with its U, which suits insulators: a U favours moments, and an order of charges or orbitals that would open a gap can be missed."]}, "run_times": {"this_property": ["r²SCAN+U single point with electric field gradients, 2 runs (20 atoms, spin-polarised): 52 s (360 k-points) and 86 s (784 k-points) on 16 vCPUs (Intel Xeon).", "r²SCAN+U single point (20 atoms, 512 k-points, spin-polarised): 47 s on 16 vCPUs (AMD EPYC).", "Together these used 49 vCPU-minutes."]}}